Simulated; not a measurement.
{"formula": "Cs5USe5", "space_group": "C2/m", "property": "orbital make-up of the electronic states", "method": {"name": "r²SCAN+rVV10, with Löwdin's projections of the states", "program": "our DFT code", "known_error": "In our tests on 61 crystals, our DFT code and VASP agreed within 0.05 eV on a centre and 1 point on a share nine times in ten, but another choice of orbitals often changes a share by 10 to 60% of itself, and typically moves a centre by 0.1 eV, or by 0.3 for an early metal's d and 0.7 for a metal's p."}, "notes": ["Our DFT code projects the states on free atoms' orbitals, made orthogonal by Löwdin's method, and our own script averages over energy, so counts and shares are approximate.", "A shell's centre is the mean energy of the middle 80% of its filled states, over all its element's atoms, and its marks are the means around their 10% and 90% points. Its count includes its share of the bonds, so a formally empty shell has one too.", "Energies are from the valence-band top, and states are counted down to −12 eV, or −17 for Cs 5p, U 6d and Se 4p. A shell may have gaps between its marks, so its centre is a mean and needn't be a level. Weight in a distant band can pull a mark far out, and the centre too.", "In reality the 5f states of U are much changed by spin–orbit coupling and by correlation, which are left out, so their figures are only a rough guide.", "The shares of the highest filled and the lowest empty state are means over any states that are degenerate with them. Those within 0.3 eV can differ, since a flatter band nearby can outweigh that state.", "The rest of the states lies in shells that aren't named, such as most elements' outer s, or in no orbital, as between the atoms. Most metals' empty p shells aren't projected on, so their neighbours' counts and shares take in part of that weight.", "The empty d shell of Cs isn't projected on, so the other atoms' shares take in part of that weight.", "The d shell of U is wide enough to take in part of the neighbours' states, so its weight in the filled states can be too high.", "These states are calculated without spin–orbit coupling, which would split Cs 5p and Se 4p.", "The remaining notes are on the crystal's structure and ground state.", "A partly filled 5f shell has several states in r²SCAN, and a calculation can end in one that is up to 0.1 eV per atom above the lowest, with another gap and another ranking of the magnetic orders.", "The ground state's moments on uranium are the spins alone, without the orbital moments that spin–orbit coupling brings. The real moments on uranium, and their order, may be quite different, or they may vanish.", "r²SCAN puts the filled 5f levels of uranium too high and the empty ones too low, so the real gap may be much wider than r²SCAN's.", "With spin–orbit coupling a gap in r²SCAN+rVV10 is usually too narrow, so it needn't be nearer the real one than the gap without.", "r²SCAN+rVV10 can choose the wrong magnetic order, or give one to a crystal that really has none."], "caution": "The crystal's structure or ground state is in some doubt; see the notes after the results.", "structure": {"cell": {"a": 17.779, "b": 5.902, "c": 9.199, "beta": 116.74}, "sites": [["Cs", "2a", 0, 0, 0], ["Cs", "4i", 0.2913, 0, 0.2428], ["Cs", "4i", 0.3433, 0, 0.7364], ["U", "2c", 0, 0, 0.5], ["Se", "2d", 0, 0.5, 0.5], ["Se", "4i", 0.1332, 0, 0.4217], ["Se", "4i", 0.1239, 0, 0.8172]], "relaxed_in": "r²SCAN+rVV10", "starting_structure": "a calculated one from the Alexandria database"}, "values": {"filled_shells": {"Cs 5p": {"electrons_per_atom": 6.0, "centre_eV": -8.67, "lower_mark_eV": -9.4, "upper_mark_eV": -8.1}, "U 6d": {"electrons_per_atom": 2.6, "centre_eV": null, "lower_mark_eV": null, "upper_mark_eV": -1.4}, "U 5f": {"electrons_per_atom": 2.8, "centre_eV": -0.63, "lower_mark_eV": -1.3, "upper_mark_eV": -0.2}, "Se 4p": {"electrons_per_atom": 4.9, "centre_eV": -1.21, "lower_mark_eV": -2.2, "upper_mark_eV": -0.3}}, "shares_within_0.3_eV_of_the_valence_band_top_percent": {"Se 4p": 66, "U 5f": 30, "the rest": 3}, "shares_within_0.3_eV_of_the_conduction_band_bottom_percent": {"U 5f": 72, "Se 4p": 21, "U 6d": 1, "the rest": 6}, "shares_of_the_highest_filled_state_percent": {"Se 4p": 96, "U 6d": 1, "the rest": 3}, "shares_of_the_lowest_empty_state_percent": {"U 5f": 79, "Se 4p": 13, "U 6d": 2, "the rest": 6}}, "ground_state": {"method": "r²SCAN+rVV10", "program": "our DFT code", "energy_above_hull_meV_per_atom": 65, "magnetic_order": "antiferromagnetic"}, "notes_on_the_results": {"notes": ["Part of U 6d lies far down, among the s bands, which pull its lower mark down to −11.6 eV, and can pull its centre too, which comes out at −3.26 eV, so neither is given as a value.", "The highest energy at which Cs 5p holds most of the states is −7.96 eV, and the next band begins 5.10 eV above that.", "The remaining notes are on the crystal's structure and ground state.", "The crystal's relaxation moved far from the starting structure.", "The ground state's band edges weren't searched for again with spin–orbit coupling, so its gap with that may be too wide."]}, "run_times": {"this_property": ["Our DFT code, r²SCAN+rVV10 single point with density of states (22 atoms, 3×3×3 k-mesh, 294-point k-mesh for the density of states, spin-polarised): 5.8 min on 16 vCPUs (Intel Xeon)."]}}